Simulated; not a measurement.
{"formula": "Y3C2", "space_group": "P-3m1", "property": "orbital make-up of the electronic states", "method": {"name": "r²SCAN+rVV10, with Löwdin's projections of the states", "program": "our DFT code", "known_error": "In our tests on 61 crystals, our DFT code and VASP agreed within 0.05 eV on a centre and 1 point on a share nine times in ten, but another choice of orbitals often changes a share by 10 to 60% of itself, and typically moves a centre by 0.1 eV, or by 0.3 for an early metal's d and 0.7 for a metal's p."}, "notes": ["Our DFT code projects the states on free atoms' orbitals, made orthogonal by Löwdin's method, and our own script averages over energy, so counts and shares are approximate.", "A shell's centre is the mean energy of the middle 80% of its filled states, over all its element's atoms, and its marks are the means around their 10% and 90% points. Its count includes its share of the bonds, so a formally empty shell has one too.", "Energies are from the Fermi level, and states are counted down to −17 eV. A shell may have gaps between its marks, so its centre is a mean and needn't be a level. Weight in a distant band can pull a mark far out, and the centre too.", "Densities of states are of both spins, and are converged to about 5%, except beside narrow peaks and in dips. Those at the Fermi level are averaged over about 0.1 eV, so beside a steep edge they take in its tail.", "The rest of the states lies in shells that aren't named, such as most elements' outer s, or in no orbital, as between the atoms. Most metals' empty p shells aren't projected on, so their neighbours' counts and shares take in part of that weight.", "The d shell of Y is wide enough to take in part of the neighbours' states, so its weight in the filled states and at the Fermi level can be too high."], "caution": "The crystal's structure or ground state is in some doubt; see the notes after the results.", "structure": {"cell": {"a": 3.635, "c": 9.087}, "sites": [["Y", "1a", 0, 0, 0], ["Y", "2d", "1/3", "2/3", 0.2999], ["C", "2d", "1/3", "2/3", 0.8254]], "relaxed_in": "r²SCAN+rVV10", "starting_structure": "a calculated one from the Alexandria database"}, "values": {"filled_shells": {"Y 4d": {"electrons_per_atom": 1.8, "centre_eV": null, "lower_mark_eV": null, "upper_mark_eV": -0.5}, "C 2p": {"electrons_per_atom": 3.4, "centre_eV": -1.27, "lower_mark_eV": -2.5, "upper_mark_eV": -0.6}}, "states_at_the_fermi_level_per_eV_per_atom": 0.13, "mean_states_per_eV_per_atom_in_ranges_from_the_fermi_level": {"−1.5 to 0 eV": 1.1, "−0.3 to 0 eV": 0.28, "0 to 0.3 eV": 0.11, "0 to 1.5 eV": 0.41}, "shares_at_the_fermi_level_percent": {"Y 4d": 51, "C 2p": 26, "the rest": 23}, "states_at_the_fermi_level_per_eV_per_atom_of_its_element": {"Y 4d": 0.11, "C 2p": 0.084}}, "ground_state": {"method": "r²SCAN+rVV10", "program": "our DFT code", "energy_above_hull_meV_per_atom": null, "magnetic_order": "antiferromagnetic"}, "notes_on_the_results": {"notes": ["Part of Y 4d lies far down, among the s bands, which pull its lower mark down to −7.7 eV, and can pull its centre too, which comes out at −1.92 eV, so neither is given as a value.", "Within 1.5 eV of the Fermi level the density of states, per eV and atom and averaged over about 0.1 eV, is highest (3.39) at −1.05 eV. It stays above half of that from −1.18 to −0.88 eV. Within 1.5 eV of the Fermi level it is lowest (0.100) at +0.10 eV.", "The remaining notes are on the crystal's structure and ground state.", "The spin density's absolute value adds up to 0.61 μB per formula unit, and the moments within atomic spheres, without their signs, to 0.06. Before it's relaxed, this state lies 7.1 meV per atom below the one without spin. DFT often gives a metal weak moments that the real one lacks, so this one's may not be real.", "In its magnetic order, a distortion strains the crystal by up to 0.6% and shifts atoms by up to 0.03 Å, which is averaged out in the structure that is given.", "Another pattern of the spins is too close in energy to rank, so the pattern is in doubt, and with it the bands near the Fermi level.", "The energy above the hull has no value, since the competing phases weren't searched for spins that no one atom holds, which could lower them too."]}, "run_times": {"this_property": ["Our DFT code, r²SCAN+rVV10 single point with density of states, 2 runs (10 atoms, 240 k-points, 1,584-point k-mesh for the density of states, spin-polarised): 2.1 min each on 16 vCPUs (Intel Xeon)."]}}